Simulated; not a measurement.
{"title": "GeH₃SiH₃(g) → GeH₂SiH₃* + H*, at an adatom and the nearest rest atom (bare Ge and bare Ge) on Ge(111)-2×2 with adatoms", "sort": "dissociative adsorption", "process": "epitaxy on Ge from the vapour, or its doping, pretreatment or contamination", "equation": "GeH₃SiH₃(g) → GeH₂SiH₃* + H*", "surface": "Ge(111)-2×2 with adatoms: one adatom over a second-layer atom (the T4 site) and one rest atom in each 2×2 unit, as a model of the clean face's larger reconstruction. It is clean. The site is an adatom and the nearest rest atom (Ge and Ge), which are bare. In the equation, * marks a group on the surface.", "molecules": ["germylsilane"], "series": [{"series": "dissociative adsorption, as the reaction changes (crystal: Ge; face: (111)-2×2 with adatoms; cover of the other sites: none; at an adatom and the nearest rest atom (bare Ge and bare Ge))", "what_changes": "the reaction", "here": "GeH₃SiH₃(g) → GeH₂SiH₃* + H*"}, {"series": "dissociative adsorption, as the crystal changes (reaction: GeH₃SiH₃(g) → GeH₂SiH₃* + H*; face: (111)-2×2 with adatoms; cover of the other sites: none; site: an adatom and the nearest rest atom)", "what_changes": "the crystal", "here": "Ge, at an adatom and the nearest rest atom (bare Ge and bare Ge)"}, {"series": "dissociative adsorption, as the face changes (reaction: GeH₃SiH₃(g) → GeH₂SiH₃* + H*; crystal: Ge; cover of the other sites: none)", "what_changes": "the face", "here": "(111)-2×2 with adatoms, at an adatom and the nearest rest atom (bare Ge and bare Ge)"}], "method": {"slab": "The slab has 8 atomic layers, and was built at the bulk's r²SCAN+rVV10 lattice constants. Its lowest two layers are held, as is the underside's ending of H. The top's reconstruction and cover were chosen, and weren't tested against others. For this record DFT relaxed all but the 36 held atoms of the slab's 111 (Ge₉₉H₁₂), in a periodic cell of 13.86 by 13.86 Å at 60° (1.66 nm²) that is 30 Å high.", "dft": "Plane-wave PAW DFT in our DFT code, with a cutoff of 510 eV (around which the plane waves fade out), a 2×2 mesh of k-points shifted from Γ by 0.5 and 0.5 of a step, Gaussian smearing of 0.02 eV and a dipole correction. Each gas is one molecule in a box, at the same cutoff. Structures were converged on r²SCAN+rVV10's own forces, to 0.03 eV/Å unless a doubt says otherwise, by our optimiser, in which a learned potential only chooses the next point. Each energy is then a single point with a search for lower electronic states, magnetic ones included. The values in HSE06-D3(BJ), rev-vdW-DF2 and RPBE are such single points on r²SCAN+rVV10's structures, and not those methods' own minima or saddles. RPBE has no dispersion term, so can put a state that dispersion binds, as it does a large adsorbed molecule, far too high.", "search": "Paths were searched with the potential PET-MAD (PET-MAD-S 1.6, learned from r²SCAN without spin), with D3(BJ) added. From 4 choices of reacting atoms it relaxed 135 poses with the bonds half made, tried to climb from 19 of them to saddles, and drove the bonds from 10 other starts, and found 20 paths, repeats included. The choices were of these sorts: GeH₂SiH₃ goes to the Ge adatom and H to the Ge rest atom; GeH₂SiH₃ goes to the Ge rest atom and H to the Ge adatom. 6 of the lowest paths were then tried in DFT. The record gives one that runs downhill from the gas if there is one, and otherwise the lowest, preferring those without side reactions. Each saddle has a negative curvature in DFT, and was followed down on both sides. A lower path, or another reaction altogether, may exist. Any barrier between the gas and the path's start wasn't searched for in DFT.", "zero_point_terms": "They are harmonic, from the vibrations of 17 atoms at and around the reacting bonds, with all the others held. Each is for r²SCAN+rVV10's own states, and needn't suit a method whose value is between others.", "warnings": "The optimiser's points go through the program's interface for dynamics, which can warn of a trajectory's energy whenever the search jumps to an unrelated structure. A real change of electronic state at a given structure shows against its single point, and is then listed as a doubt."}, "known_errors": ["This sort of step missed our check against measurements. Against 3 measured activation energies of hydrides' and HCl's sticking on Si(001) and Ge(001), with zero-point terms added and the lowest of our mechanisms for each, r²SCAN+rVV10 was off by 0.33 eV on average (98% of their mean size), and too low in each. On the same structures the error was 0.26 eV (77%) in HSE06-D3(BJ), 0.21 eV (62%) in rev-vdW-DF2, 0.19 eV (57%) in RPBE. An apparent activation energy of sticking is only a rough measure of the saddle's energy from the gas.", "In 94 random steps of this kind, a second search with two to four times the tries found a path more than 0.1 eV lower, or one with no barrier, in 6, where barriers averaged 1.0 eV. Six slower ones hadn't ended, and neither search can find a mechanism that wasn't among its routes.", "On our structures, mostly of non-metals, VASP's single points repeated 133 of r²SCAN+rVV10's barriers to 0.008 eV on average (1% of their mean size), and 159 reaction energies to 0.012 eV (1%). A finer k-mesh moved such values by under 0.01 eV on average (under 1%), and by 0.17 eV at most.", "Energies are electronic ones, extrapolated to no smearing, with no zero-point, thermal or entropy terms and no spin–orbit coupling. They hold for this slab and coverage, and the slab's size wasn't varied for this case."], "doubts": ["Some of these results are doubtful; see the notes after them."], "reacting_bonds": {"site_and_mechanism": "GeH₂SiH₃ goes to the Ge rest atom and H to the Ge adatom", "bonds_to_form": ["Ge112–Ge3", "H117–Ge110"], "bonds_to_break": ["Ge112–H117"]}, "outcome": "One saddle was found on the path.", "values": [{"quantity": "barrier", "definition": "The energy of the saddle less that of the adsorbed complex. The path itself starts 0.04 eV above the latter, and no barrier between those two was calculated.", "eV": {"r²SCAN+rVV10": 0.68, "HSE06-D3(BJ)": 0.69, "rev-vdW-DF2": 0.76, "RPBE": 0.93}, "agreement": "The slab's 3 methods with dispersion span 0.08 eV, or 12% of r²SCAN+rVV10's value.", "zero_point_term_to_add_eV": {"r²SCAN+rVV10": -0.06}}, {"quantity": "saddle's energy from the gas", "definition": "The energy of the saddle less that of the reactants apart. It's negative where the saddle lies below the gas's level.", "eV": {"r²SCAN+rVV10": 0.31, "HSE06-D3(BJ)": 0.13, "rev-vdW-DF2": 0.4, "RPBE": 1.15}, "agreement": "The slab's 3 methods with dispersion agree on the sign, and span 0.27 eV, or 87% of r²SCAN+rVV10's value. RPBE, without dispersion, has the same sign as r²SCAN+rVV10.", "zero_point_term_to_add_eV": {"r²SCAN+rVV10": -0.06}}, {"quantity": "reverse barrier", "definition": "The energy of the saddle less that of the path's end.", "eV": {"r²SCAN+rVV10": 1.54, "HSE06-D3(BJ)": 1.64, "rev-vdW-DF2": 1.3, "RPBE": 1.48}, "agreement": "The slab's 3 methods with dispersion span 0.34 eV, or 22% of r²SCAN+rVV10's value.", "zero_point_term_to_add_eV": {"r²SCAN+rVV10": -0.07}}, {"quantity": "largest rise", "definition": "Each method's own largest rise from one state to a later one, between the reactants and the products, among the states that it calculated. In r²SCAN+rVV10 it's from the adsorbed complex to the saddle.", "eV": {"r²SCAN+rVV10": 0.68, "HSE06-D3(BJ)": 0.69, "rev-vdW-DF2": 0.76, "RPBE": 1.15}, "agreement": "The slab's 3 methods with dispersion span 0.08 eV, or 12% of r²SCAN+rVV10's value.", "zero_point_term_to_add_eV": {"r²SCAN+rVV10": -0.06}}, {"quantity": "adsorption energy", "definition": "The energy of the adsorbed complex less that of the reactants apart. It's negative where the gas binds, before it reacts. Only places near the reacting sites were searched.", "eV": {"r²SCAN+rVV10": -0.37, "HSE06-D3(BJ)": -0.56, "rev-vdW-DF2": -0.36, "RPBE": 0.21}, "agreement": "The slab's 3 methods with dispersion agree on the sign, and span 0.20 eV, or 54% of r²SCAN+rVV10's value. RPBE, without dispersion, has the opposite sign to r²SCAN+rVV10.", "zero_point_term_to_add_eV": {"r²SCAN+rVV10": 0.01}}, {"quantity": "reaction energy", "definition": "The energy of the path's end less that of the reactants apart. It's negative where the step releases energy. The product is the minimum in which this path ends, and may not be the lowest.", "eV": {"r²SCAN+rVV10": -1.23, "HSE06-D3(BJ)": -1.51, "rev-vdW-DF2": -0.9, "RPBE": -0.33}, "agreement": "The slab's 3 methods with dispersion agree on the sign, and span 0.61 eV, or 50% of r²SCAN+rVV10's value. RPBE, without dispersion, has the same sign as r²SCAN+rVV10.", "zero_point_term_to_add_eV": {"r²SCAN+rVV10": 0.01}}], "rate_constants": {"about": "log₁₀ of rates in s⁻¹ over one saddle at one site, by harmonic transition-state theory. Each takes its method's energies, and r²SCAN+rVV10's quantum vibrations of the atoms that the zero-point terms cover, with those under 50 cm⁻¹ raised to that. The spread is that of the methods with dispersion. It isn't the whole error, since tunnelling, other paths, anharmonic motion and the other atoms' entropy are left out. None is given where a barrier is too low for the theory, or from a molecule that the method binds by under 3kT. They haven't been checked against measurements, and aren't rates of growth or etching.", "tables": [{"of": "From the gas over the saddle. It's for a free site and an ideal gas at 1 Torr, and holds while adsorbed molecules mostly desorb again. None is given where they would mostly fill the site.", "rates": [{"celsius": 300, "log10_per_second": {"r²SCAN+rVV10": -1.8, "HSE06-D3(BJ)": -0.1, "rev-vdW-DF2": -2.5, "RPBE": -9.1}, "spread_in_decades": 2.4}, {"celsius": 400, "log10_per_second": {"r²SCAN+rVV10": -1.3, "HSE06-D3(BJ)": 0.1, "rev-vdW-DF2": -2.0, "RPBE": -7.5}, "spread_in_decades": 2.1}, {"celsius": 500, "log10_per_second": {"r²SCAN+rVV10": -1.0, "HSE06-D3(BJ)": 0.2, "rev-vdW-DF2": -1.5, "RPBE": -6.4}, "spread_in_decades": 1.7}]}, {"of": "From the adsorbed complex over the saddle. The molecule can desorb instead, so this doesn't rank gases by how readily they react.", "rates": [{"celsius": 300, "log10_per_second": {"r²SCAN+rVV10": 5.7, "HSE06-D3(BJ)": 5.7, "rev-vdW-DF2": 5.1, "RPBE": null}, "spread_in_decades": 0.6}, {"celsius": 400, "log10_per_second": {"r²SCAN+rVV10": 6.5, "HSE06-D3(BJ)": 6.5, "rev-vdW-DF2": 6.0, "RPBE": null}, "spread_in_decades": 0.5}, {"celsius": 500, "log10_per_second": {"r²SCAN+rVV10": 7.1, "HSE06-D3(BJ)": 7.1, "rev-vdW-DF2": 6.6, "RPBE": null}, "spread_in_decades": 0.5}]}, {"of": "Backwards from the path's end over the saddle.", "rates": [{"celsius": 300, "log10_per_second": {"r²SCAN+rVV10": -0.3, "HSE06-D3(BJ)": -1.1, "rev-vdW-DF2": 1.9, "RPBE": 0.3}, "spread_in_decades": 3.0}, {"celsius": 400, "log10_per_second": {"r²SCAN+rVV10": 1.7, "HSE06-D3(BJ)": 1.0, "rev-vdW-DF2": 3.5, "RPBE": 2.2}, "spread_in_decades": 2.5}, {"celsius": 500, "log10_per_second": {"r²SCAN+rVV10": 3.1, "HSE06-D3(BJ)": 2.5, "rev-vdW-DF2": 4.7, "RPBE": 3.6}, "spread_in_decades": 2.2}]}]}, "states": {"about": "All of these are r²SCAN+rVV10's, unless a key names another method. An atom's number is its place in the cell, and a bonded neighbour is any atom within about 1.3 times the sum of the covalent radii, which at a saddle can be a mere contact. Energies count from the surface before the step, with any arriving gas far away. An imaginary wavenumber is from DFT's curvature along a direction that the optimiser's model gave, so its size is a lower limit. Stiff vibrations are the harmonic ones above 1300 cm⁻¹, of the atoms around the reacting bonds alone. Bader's charges are left out where their basins were doubtful, and on a slab with covalent bonds between like atoms, where their signs can mislead. Löwdin's are on another scale, and are too positive by the electrons that their orbitals miss, as their mean shows. A slab's gap and edges are those of the whole thin slab at its k-points, surface states and underside included, so they aren't the material's own. Those points omit Γ, so they can overstate even the slab's gap, and serve only to compare states. Where a molecule has no bound empty level, its LUMO is a state of its box. The dipole is the whole cell's, and is positive where its positive end is on top.", "in_order": [{"state": "the surface before the step", "is": "a minimum", "bonded_neighbours_Å": {"Ge3": "Ge14 2.48, Ge17 2.48, Ge15 2.48", "Ge110": "Ge16 2.59, Ge2 2.62, Ge4 2.63, Ge6 2.63"}, "loewdin_charges_e": {"Ge3": -0.09, "Ge110": 0.11, "mean of all atoms": 0.03}, "gap_eV": {"r²SCAN+rVV10": 0.6, "HSE06-D3(BJ)": 0.87}, "band_edges_from_the_vacuum_eV": {"r²SCAN+rVV10": {"highest_filled": -4.81, "lowest_empty": -4.21}, "HSE06-D3(BJ)": {"highest_filled": -4.88, "lowest_empty": -4.01}}, "dipole_e_Å": -0.26}, {"state": "the arriving gas", "is": "a molecule of GeSiH₆", "lengths_Å": {"Ge112–H117": 1.52}, "stiff_vibrations_per_cm": [2136, 2145, 2146, 2218, 2227, 2227], "bonded_neighbours_Å": {"Ge112": "H117 1.52, H118 1.52, H119 1.52, Si113 2.36", "H117": "Ge112 1.52"}, "loewdin_charges_e": {"Ge112": 0.24, "H117": -0.03, "mean of all atoms": 0.05}, "homo_lumo_gap_eV": {"r²SCAN+rVV10": 7.11, "HSE06-D3(BJ)": 7.27}}, {"state": "the adsorbed complex", "is": "a minimum off the path, the lowest that was found with the gas whole, which may lie at another site", "energy_eV": -0.37, "lengths_Å": {"Ge112–H117": 1.53, "H115–Ge12": 2.9, "Si113–Ge2": 3.92}, "stiff_vibrations_per_cm": [2123, 2134, 2137, 2183, 2202, 2215], "bonded_neighbours_Å": {"Ge2": "Ge16 2.49, Ge24 2.50, Ge14 2.50, Ge110 2.63", "Ge12": "Ge23 2.50, Ge22 2.50, Ge14 2.50, Ge109 2.63", "Ge112": "H117 1.53, H118 1.53, H119 1.53, Si113 2.37", "Si113": "H114 1.49, H116 1.49, H115 1.49, Ge112 2.37", "H115": "Si113 1.49", "H117": "Ge112 1.53"}, "loewdin_charges_e": {"Ge2": 0.01, "Ge12": 0.02, "Ge112": 0.23, "Si113": 0.4, "H115": -0.1, "H117": -0.04, "mean of all atoms": 0.03}, "gap_eV": {"r²SCAN+rVV10": 0.59, "HSE06-D3(BJ)": 0.86}, "dipole_e_Å": -0.25}, {"state": "the path's start", "is": "a minimum", "energy_eV": -0.32, "lengths_Å": {"Ge112–Ge3": 4.21, "H117–Ge110": 3.26, "Ge112–H117": 1.53}}, {"state": "the saddle", "is": "a saddle", "energy_eV": 0.31, "lengths_Å": {"Ge112–Ge3": 2.78, "H117–Ge110": 1.93, "Ge112–H117": 1.78}, "angles_deg": {"H117–Ge112–Ge3": 140, "Ge112–H117–Ge110": 115}, "imaginary_wavenumber_per_cm": 144, "stiff_vibrations_per_cm": [1881, 2118, 2214, 2230, 2235], "bonded_neighbours_Å": {"Ge3": "Ge15 2.46, Ge14 2.46, Ge17 2.47, Ge112 2.78", "Ge110": "H117 1.93, Ge2 2.64, Ge6 2.66, Ge4 2.73, Ge16 2.77", "Ge112": "H119 1.53, H118 1.55, H117 1.78, Si113 2.36, Ge3 2.78", "H117": "Ge112 1.78, Ge110 1.93"}, "loewdin_charges_e": {"Ge3": -0.07, "Ge110": 0.16, "Ge112": 0.24, "H117": -0.08, "mean of all atoms": 0.03}, "gap_eV": {"r²SCAN+rVV10": 0.56, "HSE06-D3(BJ)": 0.82}, "dipole_e_Å": -0.03}, {"state": "the path's end", "is": "a minimum", "energy_eV": -1.23, "lengths_Å": {"Ge112–Ge3": 2.43, "H117–Ge110": 1.56, "Ge112–H117": 4.53}, "stiff_vibrations_per_cm": [1951, 2079, 2095, 2202, 2212, 2218], "bonded_neighbours_Å": {"Ge3": "Ge14 2.43, Ge112 2.43, Ge15 2.43, Ge17 2.43", "Ge110": "H117 1.56, Ge6 2.58, Ge2 2.58, Ge4 2.59, Ge16 2.90", "Ge112": "H119 1.53, H118 1.53, Si113 2.37, Ge3 2.43", "H117": "Ge110 1.56"}, "loewdin_charges_e": {"Ge3": 0.02, "Ge110": 0.15, "Ge112": 0.12, "H117": -0.03, "mean of all atoms": 0.03}, "gap_eV": {"r²SCAN+rVV10": 0.52, "HSE06-D3(BJ)": 0.79}, "dipole_e_Å": -0.15}]}, "structures": {"about": "Positions in Å of the reacting groups and the atoms that hold them, with the vacuum along +z. The slab is periodic in its plane, so two bonded atoms may be printed a cell apart. The minima and saddles are r²SCAN+rVV10's.", "the path's start": "Ge2 9.29 0.10 18.02; Ge3 5.77 2.00 18.74; Ge4 12.59 2.01 18.02; Ge6 9.29 3.92 18.04; Ge14 6.84 0.15 17.49; Ge15 3.62 2.01 17.50; Ge16 10.38 2.02 16.86; Ge17 6.84 3.86 17.50; Ge110 10.39 2.01 19.46; Ge112 7.83 1.96 22.41; Si113 6.82 -0.10 21.80; H114 7.38 -0.60 20.52; H115 7.12 -1.10 22.86; H116 5.35 0.04 21.68; H117 9.34 1.78 22.53; H118 7.57 3.06 21.39; H119 7.30 2.42 23.77", "the saddle": "Ge2 9.32 0.14 18.07; Ge3 5.73 2.00 18.50; Ge4 12.58 2.00 18.17; Ge6 9.31 3.88 18.03; Ge14 6.88 0.09 17.46; Ge15 3.49 2.01 17.49; Ge16 10.44 2.00 16.89; Ge17 6.87 3.92 17.45; Ge110 10.29 2.02 19.66; Ge112 7.36 1.99 20.76; Si113 6.80 -0.14 21.60; H114 7.36 -1.16 20.68; H115 7.42 -0.29 22.94; H116 5.33 -0.29 21.71; H117 9.09 2.00 21.17; H118 8.00 2.28 19.37; H119 6.86 3.25 21.46", "the path's end": "Ge2 9.39 0.20 18.12; Ge3 5.77 2.00 18.23; Ge4 12.46 2.00 18.12; Ge6 9.38 3.80 18.11; Ge14 6.96 0.02 17.47; Ge15 3.47 2.01 17.45; Ge16 10.39 2.00 16.77; Ge17 6.96 3.98 17.46; Ge110 10.38 2.01 19.67; Ge112 5.84 2.11 20.65; Si113 6.41 0.06 21.70; H114 7.41 -0.68 20.89; H115 6.98 0.32 23.05; H116 5.20 -0.78 21.85; H117 10.34 2.01 21.22; H118 6.89 3.18 21.01; H119 4.49 2.61 21.16"}, "notes_on_the_results": {"doubts": ["Another proposed path, which might be lower, came to nothing in DFT. It reacted in another way first."]}, "run_times": ["relaxations with the learned potential PET-MAD and D3(BJ) (111 atoms): 57 s on 8 vCPUs (AMD EPYC).", "search for the step's paths with the learned potential PET-MAD and D3(BJ) (119 atoms): 2,475 s on 16 vCPUs (AMD EPYC).", "r²SCAN+rVV10 relaxation in our DFT code, with the learned potential PET-MAD choosing the steps, 4 runs (111 to 119 atoms): 97 to 476 s each on 16 vCPUs (AMD EPYC, Intel Xeon).", "r²SCAN+rVV10 single point in our DFT code, with a search for lower electronic states, 7 runs (111 to 119 atoms): 331 to 795 s each on 16 vCPUs (AMD EPYC, AMD EPYC 9755, Intel Xeon).", "r²SCAN+rVV10 relaxation of a molecule in our DFT code, with the learned potential PET-MAD choosing the steps (8 atoms): 19 s on 8 vCPUs (AMD EPYC).", "r²SCAN+rVV10 single point of a molecule in our DFT code, with a search for lower electronic states (8 atoms): 21 s on 8 vCPUs (AMD EPYC).", "r²SCAN+rVV10 search for saddles and their ends in our DFT code, with the learned potential PET-MAD choosing the steps (119 atoms): 10,703 s on 16 vCPUs (Intel Xeon).", "rev-vdW-DF2 single point of a molecule in our DFT code, with a search for lower electronic states (8 atoms): 23 s on 8 vCPUs (Intel Xeon).", "RPBE single point of a molecule in our DFT code, with a search for lower electronic states (8 atoms): 13 s on 8 vCPUs (Intel Xeon).", "HSE06-D3(BJ) single point of a molecule in our DFT code, with a search for lower electronic states (8 atoms): 26 s on 8 vCPUs (Intel Xeon).", "rev-vdW-DF2 single point in our DFT code, with a search for lower electronic states (111 atoms): 1,041 s on 16 vCPUs (Intel Xeon).", "RPBE single point in our DFT code, with a search for lower electronic states (111 atoms): 260 s on 16 vCPUs (AMD EPYC).", "HSE06-D3(BJ) single point in our DFT code, with a search for lower electronic states (111 atoms): 1,882 s on 32 vCPUs (Intel Xeon).", "rev-vdW-DF2 single points on 3 structures in our DFT code, with a search for lower electronic states (119 atoms): 1,179 s on 16 vCPUs (Intel Xeon).", "RPBE single points on 3 structures in our DFT code, with a search for lower electronic states (119 atoms): 875 s on 16 vCPUs (AMD EPYC).", "HSE06-D3(BJ) single points on 3 structures in our DFT code, with a search for lower electronic states (119 atoms): 114 s on one H100.", "r²SCAN+rVV10 force constants by finite differences in our DFT code, 4 runs (111 to 119 atoms): 1,346 to 3,794 s each on 16 vCPUs (AMD EPYC, Intel Xeon).", "r²SCAN+rVV10 force constants by finite differences in our DFT code (8 atoms): 204 s on 8 vCPUs (Intel Xeon)."]}